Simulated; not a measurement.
{"formula": "SrCa5O6", "space_group": "C2/m", "property": "effective masses", "method": {"name": "r²SCAN without spin–orbit coupling or phonons, as the bare bands' conductivity masses, averaged over each edge's carriers at 300 K", "program": "The DFT code and BoltzTraP2 26.3.1", "known_error": "In our tests against HSE06 with spin–orbit coupling, r²SCAN's mean masses were 8% off for the electrons of 12 semiconductors and 13% off for the holes of nine, which were mostly too light."}, "notes": ["A carrier's mass is the harmonic mean over directions.", "The distance to the next band is the least at one k-point, among the states within 0.1 eV of the edge.", "Coordinates of k are in the reciprocal axes of the conventional cell.", "The remaining notes are on the crystal's structure and ground state.", "The gap in r²SCAN is typically 20 to 30% too narrow, by our tests."], "structure": {"cell": {"a": 5.954, "b": 10.314, "c": 5.949, "beta": 109.48}, "sites": [["Sr", "2a", 0, 0, 0], ["Ca", "2d", 0, 0.5, 0.5], ["Ca", "4g", 0, 0.3334, 0], ["Ca", "4h", 0, 0.1683, 0.5], ["O", "4i", 0.2582, 0, 0.7434], ["O", "8j", 0.2433, 0.3281, 0.7462]], "relaxed_in": "r²SCAN", "starting_structure": "a calculated one from the Alexandria database"}, "values": {"electron_mass_mₑ": 0.57, "electron_masses_by_direction_mₑ": {"at 35° from the normal to the bc plane": 0.55, "along b": 0.55, "at 35° from c": 0.61}, "electron_density_of_states_mass_mₑ": 1.1, "effective_density_of_conduction_states_at_300_K_per_cm3": 3.1e+19, "conduction_bottom_at": "zone-boundary point k = (0, 1, 0)", "distance_to_the_next_conduction_band_eV": 0.97, "hole_mass_mₑ": 1.4, "hole_masses_by_direction_mₑ": {"at 35° from c": 1.3, "at 35° from the normal to the bc plane": 1.5, "along b": 1.5}, "hole_density_of_states_mass_mₑ": 3.4, "effective_density_of_valence_states_at_300_K_per_cm3": 1.6e+20, "valence_top_at": "Γ", "distance_to_the_next_valence_band_eV": 0.0}, "ground_state": {"method": "r²SCAN", "program": "dft", "energy_above_hull_meV_per_atom": 19, "magnetic_order": "none"}, "notes_on_the_results": {"notes": ["Two bands meet at the valence top."]}, "run_times": {"this_property": ["r²SCAN single point with band energies, 5 runs (12 atoms, 60 k-points): from 5 s (bands at 94 k-points) to 10 s (bands at 320 k-points) on 16 vCPUs (AMD EPYC), summing to 44 s.", "BoltzTraP2, band interpolation and Boltzmann transport (12 atoms, 6 bands, 615 irreducible k-points): 13 s on 4 vCPUs (AMD EPYC).", "Together these used 13 vCPU-minutes."]}}